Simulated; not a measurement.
{"formula": "BiGaF6", "space_group": "R-3", "property": "orbital make-up of the electronic states", "method": {"name": "r²SCAN, with Löwdin's projections of the states", "program": "our DFT code", "known_error": "In our tests on 61 crystals, our DFT code and VASP agreed within 0.05 eV on a centre and 1 point on a share nine times in ten, but another choice of orbitals often changes a share by 10 to 60% of itself, and typically moves a centre by 0.1 eV, or by 0.3 for an early metal's d and 0.7 for a metal's p."}, "notes": ["Our DFT code projects the states on free atoms' orbitals, made orthogonal by Löwdin's method, and our own script averages over energy, so counts and shares are approximate.", "A shell's centre is the mean energy of the middle 80% of its filled states, over all its element's atoms, and its marks are the means around their 10% and 90% points. Its count includes its share of the bonds, so a formally empty shell has one too.", "What a shell has below the lowest energy that is counted, as in the 2s bands of N, O and F, is left out, so its count can be short.", "Energies are from the valence-band top, and states are counted down to −12 eV, or −17 for Bi 6s and Ga 4s. A shell may have gaps between its marks, so its centre is a mean and needn't be a level. Weight in a distant band can pull a mark far out, and the centre too.", "The shares of the highest filled and the lowest empty state are means over any states that are degenerate with them. Those within 0.3 eV can differ, since a flatter band nearby can outweigh that state.", "The rest of the states lies in shells that aren't named, such as most elements' outer s, or in no orbital, as between the atoms.", "These states are calculated without spin–orbit coupling, which would split Bi 6p.", "The remaining notes are on the crystal's structure and ground state.", "Without spin–orbit coupling, the gap in r²SCAN of a compound of Pb, Bi or Po can be far wider than the real one, as it is in PbTe and Bi₂Te₃.", "With spin–orbit coupling a gap in r²SCAN is usually too narrow, so it needn't be nearer the real one than the gap without."], "values": {"filled_shells": {"Bi 6s": {"electrons_per_atom": 1.9, "centre_eV": -6.82, "lower_mark_eV": -8.9, "upper_mark_eV": -0.2}, "Bi 6p": {"electrons_per_atom": 0.9, "centre_eV": -3.84, "lower_mark_eV": -5.3, "upper_mark_eV": -2.6}, "Ga 4s": {"electrons_per_atom": 0.4, "centre_eV": -5.92, "lower_mark_eV": -6.7, "upper_mark_eV": -4.3}, "Ga 4p": {"electrons_per_atom": 0.6, "centre_eV": -3.88, "lower_mark_eV": -4.7, "upper_mark_eV": -2.4}, "F 2p": {"electrons_per_atom": 5.6, "centre_eV": -2.51, "lower_mark_eV": -4.7, "upper_mark_eV": -1.4}}, "shares_within_0.3_eV_of_the_valence_band_top_percent": {"F 2p": 73, "Bi 6s": 24, "Ga 4p": 1, "the rest": 2}, "shares_within_0.3_eV_of_the_conduction_band_bottom_percent": {"Bi 6p": 62, "Ga 4s": 15, "F 2p": 11, "the rest": 12}, "shares_of_the_highest_filled_state_percent": {"F 2p": 73, "Bi 6s": 25, "the rest": 2}, "shares_of_the_lowest_empty_state_percent": {"Bi 6p": 63, "Ga 4s": 14, "F 2p": 10, "the rest": 13}}, "structure": {"cell": {"a": 5.265, "c": 14.529}, "sites": [["Bi", "3a", 0, 0, 0], ["Ga", "3b", 0, 0, 0.5], ["F", "18f", 0.0048, 0.2946, 0.5758]], "relaxed_in": "r²SCAN", "starting_structure": "a calculated one from the Alexandria database"}, "ground_state": {"method": "r²SCAN", "program": "our DFT code", "energy_above_hull_meV_per_atom": 40, "magnetic_order": "none"}, "run_times": {"this_property": ["Our DFT code, r²SCAN single point with density of states (8 atoms, 6×6×6 k-mesh, 13×13×13 k-mesh for the density of states): 15 s on 16 vCPUs (AMD EPYC)."]}}